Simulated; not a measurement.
{"formula": "Ba8As5F", "space_group": "I-4", "property": "Bader charges", "method": {"name": "r²SCAN+rVV10, with Bader's analysis of the density", "program": "our DFT code", "known_error": "In our tests on over 100 crystals, our DFT code's and VASP's mean charges of an element differed by 0.01 e in the median, and by about 0.3 e at most, in perchlorates, where our DFT code's match a calculation with all the electrons."}, "notes": ["Sites are numbered by element in the order of the structure's list, and are given only where an element's atoms differ by 0.05 e or more.", "A Bader charge is not an oxidation state: in a salt it's usually smaller, and in an alloy it also counts how the atoms share the space.", "Our own script averages the atoms' charges, and gives any maximum of the density on a bond between two like atoms of a non-metal or metalloid to those atoms.", "The remaining notes are on the crystal's structure and ground state.", "The gap in r²SCAN+rVV10 is typically 20 to 30% too narrow, by our tests."], "values": {"mean_charges_e": {"Ba": 1.27, "As": -1.85, "F": -0.91}, "charges_of_unlike_sites_e": {"Ba1": 1.3, "Ba2": 1.24}, "mean_basin_volumes_Å3": {"Ba": 29.8, "As": 42.7, "F": 22.9}}, "structure": {"cell": {"a": 9.773, "c": 9.941}, "sites": [["Ba", "8g", 0.0672, 0.1889, 0.3039], ["Ba", "8g", 0.0714, 0.3142, 0.9306], ["As", "2a", 0, 0, 0], ["As", "8g", 0.1263, 0.2475, 0.621], ["F", "2c", 0, 0.5, 0.25]], "relaxed_in": "r²SCAN+rVV10", "starting_structure": "a calculated one from the Alexandria database"}, "ground_state": {"method": "r²SCAN+rVV10", "program": "our DFT code", "energy_above_hull_meV_per_atom": 36, "magnetic_order": "none"}, "run_times": {"this_property": ["Our DFT code, r²SCAN+rVV10 single point with Bader charges (14 atoms, 96 k-points): 19 s on 16 vCPUs (AMD EPYC)."]}}